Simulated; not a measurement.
{"formula": "Mg6Se5S", "space_group": "C2/m", "property": "point defect", "of": {"defect": "S on Se's site", "site": ["Se", "4g", 0, 0.3331, 0]}, "method": {"name": "HSE06 supercell at one k-point, with the atoms held where r²SCAN left them after a search in PBEsol, and corrected for its size", "program": "VASP 6.6.1, with our DFT code for the band gap and the permittivities, and pydefect 0.10.1 for the correction", "known_error": "This sort of defect wasn't checked systematically, but donors' levels deeper than 0.1 eV were 0.3 eV from measured ones on average, and anion vacancies' 0.5 eV."}, "notes": ["VASP then ran HSE06 on one of the defect's structures and on the perfect cell, with the atoms held. Those are the states that were stable in r²SCAN or might become so, and the hybrid hasn't tested any other charge. The valence-band top is the perfect cell's highest level, moved by r²SCAN's step from its k-point to the true top, and the gap of 2.8 eV is HSE06's by our DFT code.", "An electron that might trap itself beside it wasn't sought. Only the nearest neighbours are listed, so longer bonds may be left out.", "The remaining notes are on the crystal's structure and ground state.", "The gap in r²SCAN is typically 20 to 30% too narrow, by our tests."], "caution": "Some of these results are doubtful; see the notes after them.", "values": {"host_band_gap_eV": 2.78, "stable_charges": [0], "transition_levels": []}, "structure": {"cell": {"a": 6.65, "b": 11.519, "c": 6.648, "beta": 109.47}, "sites": [["Mg", "4i", 0.2573, 0, 0.7463], ["Mg", "8j", 0.2447, 0.3375, 0.7469], ["Se", "2a", 0, 0, 0], ["Se", "4g", 0, 0.3331, 0], ["Se", "4h", 0, 0.1669, 0.5], ["S", "2d", 0, 0.5, 0.5]], "relaxed_in": "r²SCAN", "starting_structure": "a calculated one from the Alexandria database"}, "ground_state": {"method": "r²SCAN", "program": "our DFT code", "energy_above_hull_meV_per_atom": 16, "magnetic_order": "none"}, "notes_on_the_results": {"notes": ["Charges from +2 to −2 were calculated, in a supercell of 48 atoms whose images lie 10.2 Å apart. There, at one mean-value k-point, away from Γ, VASP relaxed 19 defect structures with PBEsol, and then, with r²SCAN, the best at each charge that the defect held. A relaxation stops, often at its first step in the second functional, once it is predicted to gain under 4 meV more in the first or 8 meV in the second, and that gain is counted. One that runs out of steps may have up to 50 meV left. The size correction (after Kumagai and Oba) uses a static permittivity of 17.1 to 17.2 by axis. Of three sites it is on the one that is lowest at a charge of 0, by 0.00 and 0.01 eV in PBEsol. Its other charges were started only there, and on another site its levels may differ.", "The defect is neutral at every Fermi level, with no level found in the gap. No positive state was found to be stable in the gap. No negative state was found to be stable in the gap.", "Counting from the valence-band top, the study from r²SCAN's energies, in the same gap, has no level in the gap.", "At a charge of 0, it has 6 Mg at 2.63 to 2.71 Å, where Se had 6 Mg at 2.70 to 2.77 Å.", "HSE06 often makes so wide a gap too narrow, by a few tenths of an eV or, in the widest, by over 2 eV, so levels may lie further from one edge or both than is given, and one just inside the true gap may be missed."]}, "run_times": {"this_property": ["Our DFT code, r²SCAN single point (12 atoms, 36 k-points): 6 s on 4 vCPUs (AMD EPYC).", "Our DFT code, HSE06 single point with band energies (12 atoms, 36 k-points, bands at 2 k-points): 66 s on 16 vCPUs (AMD EPYC).", "Our DFT code, r²SCAN single point with band energies (12 atoms, 100 k-points, bands at 4 k-points): 13 s on 4 vCPUs (AMD EPYC).", "Our DFT code, r²SCAN DFPT Γ-point phonons, permittivity and Born charges with their ground state (12 atoms, 4×4×4 k-mesh, further k-points of its own for the field's response): 51 s on 16 vCPUs (AMD EPYC).", "pydefect, finite-size charge corrections, 15 runs: 2 to 3 s each on 4 vCPUs, summing to 34 s.", "Its runs, timed or not, include those on the perfect crystal, and the semilocal search for the defect's structures."]}}